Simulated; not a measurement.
{"property": "capture of carriers at a defect's level", "host": "α-Al₂O₃", "formula": "Al2O3", "space_group": "R-3c", "defect": "Hf on a site of Al next to Y on a site of Al", "symbol": "Hf_Al–Y_Al", "level": "(-2/-3)", "method": "Every value is calculated by DFT, and not measured, in our plane-wave PAW DFT code. Each is under its method's name: the screened hybrid HSE06; DD-r²SCAN, which is r²SCAN with a share of 1/ε∞ = 0.322 of unscreened exact exchange; the middle-range hybrid HISS; or plain r²SCAN, whose gap is too narrow. The cell has 190 sites, on r²SCAN's lattice, with one mean-value k-point and smooth cutoffs centred on 510 eV (HSE06 and HISS) and 540 eV (DD-r²SCAN and r²SCAN). Each charge's start came from a search of many sites, shapes and spins in r²SCAN and HSE06, on an earlier build. HSE06 relaxed those starts. To find two states that a downhill path joins, one charge's structure is then given the other charge and relaxed. Each method relaxed both states at those spins, and followed each along the line through the minima, with closed shells kept unpolarised. Lower electronic states were searched for at both minima's structures, and not at the other points. The points take a looser SCF tolerance than the default, which moved a test's energy by under 0.2 meV. Where the carrier leaves its orbital on the defect, the difference of the two curves is extended as a straight line. Levels have Kumagai and Oba's correction (Phys. Rev. B 89, 195205), and count from that method's own band edges. The ions beyond the cell are added, as a second vibration that a point charge displaces, to the relaxation energies, Huang–Rhys factors, light, barriers and cross-sections. Cross-sections follow Alkauskas, Yan and Van de Walle (Phys. Rev. B 90, 075202), on each method's anharmonic curves. All take HSE06's electron–phonon coupling with the bands within 26 meV of the edge, uncorrected for the cell's charge, and a point charge's Sommerfeld factor at HSE06's harmonic mean mass. That analysis is by our own code. There is no spin–orbit coupling, dispersion term, vibrational entropy or narrowing of the gap by vibrations.", "lab_check": {"result": "This kind missed most of the marks that were set before it was compared with measurements. Only its levels passed. The figures are HSE06's, mostly for Si, Ge and GaN, and no gate oxide or silicon nitride was checked.", "levels": "Passed in HSE06 and DD-r²SCAN, and missed in the other two. 55 of 57 were found, and missed by 0.13 eV on average (10% of the gap), and by up to 0.67. DD-r²SCAN's missed by 0.13, HISS's by 0.18 and r²SCAN's by 0.28. Differences within a host missed by 0.14 eV, which is 90% of their mean size, though those over 0.2 eV had the right sign in 93% of pairs. The only three in oxides (Ga₂O₃ and ZnO) were all about 0.4 eV too shallow (34 to 71% of their depth). HSE06's gaps of GaN and AlN are 8% too narrow, and the other hybrids' 5 to 16% too wide. Oxides' gaps may be further off.", "relaxation_energies": "Missed. 20 were too large by 0.17 eV on average (53% of the measured mean), as an offset and not a factor, and the other hybrids' were larger still. In GaN about 0.07 eV of that comes from how the measured ones are defined. Changes within a host were good to 28%, and those over 0.1 eV had the right sign in 96% of pairs. Ten phonon energies were 37% too low, largely as they leave out the ions beyond the cell.", "light": "Missed. All 16 energies were too low, by 0.45 eV on average (17%; DD-r²SCAN's missed by 12% and HISS's by 11%) and by up to 1.3 in ZnO, though changes over 0.2 eV within a host all had the right sign. Ten widths in GaN were within 11% on average, but their order was unreliable.", "cross_sections": "Missed badly. 30 of 44 got a value. The 16 that release under three times their relaxation energy were off by a median factor of 10, and by up to 10⁵. The other 14 were off by a median factor of about 6,000, and by up to 10¹⁰ or more, nearly all too low, as were all 7 at attractive centres.", "barriers": "Missed. The cross-sections' own had a value for only 11, which missed by 0.02 eV on average, or as much as their size. Of the 16 classical barriers on the curves, 8 were under 0.1 eV, and the rest were 0.12 to 2.3 eV. So a high barrier or a small cross-section here doesn't show that the real capture is slow."}, "known_error": "A random sample, of 69 levels of 25 defects, was repeated in HSE06 in a cell about twice as large, at one k-point. In gaps over 2 eV the levels moved by 0.3% of the gap on average, the relaxation energies by 1.5% of their mean and the barriers by 5% of theirs. In narrower gaps those were 1.3%, 7% and 27%, the last mostly in a few cases. Cross-sections typically moved under twofold, but at worst by over 10⁵ (in Ge). By the later, fuller set of those repeats, about one in nine distances between the minima, and one in seven Huang–Rhys factors, moved by 10% or more. Searching 26 crossings in all coordinates changed their barriers by about 20% of their mean, and lowered 5 by over 0.1 eV. In a small cell, VASP's HSE06 repeated 172 sums of the two relaxation energies to 0.3% of their mean in the wider gaps, and to 0.5% in the narrower. In one more it ended in another electronic state, and was 55% higher. A barrier that rests on an extended curve is rough. Searching 61 defects again, with three times the random moves, found a lower state at 7 of their 183 stable charges (4%).", "definitions": "Q is the mass-weighted distance along the straight line from the higher charge's minimum (x = 0) to the lower's (x = 1). A charge's relaxation energy is its energy at the other's structure above its own minimum. Its phonon energy is from the cell's curvature along Q about that minimum, and its Huang–Rhys factor counts the phonons in its relaxation. A barrier on the curves is the least classical energy at which the two states meet, with the carrier at its band's edge. Tunnelling or a crossing off the line can make a real activation energy far lower, and a repulsive centre's field adds to it. Marcus's is (released − λ)²/4λ, for the mean relaxation energy λ, where the two are within twofold. A capture is inverted if it releases more than the final charge's relaxation energy. Light's energies are vertical ones, between the level and that band's edge. They're given where they lie in the gap and both charges keep the carrier on the defect, and don't show that it glows. A width is at half height, for a Gaussian. It takes one vibration along the line for all those in the cell, and so is narrower than they would give wherever soft and stiff ones both take part. A cross-section is for direct capture by many phonons alone, into one final structure, and is the coefficient over √(3kT/m), with the density-of-states mass. It leaves out capture through excited or hydrogen-like states, other vibrations, Auger capture and light, so a real one can be far larger. The carrier is taken to be in its band, though many oxides trap holes by themselves. A host's atom between the sites, with an empty site beside it, has sometimes just swung aside by about 1 Å, with its bonds whole. A small v is a vacancy.", "notes_with_values_in_HSE06_unless_they_name_another_method": ["Some of these results are doubtful; see the notes after them."], "band_gap_eV": {"HSE06": 8.11, "DD-r²SCAN": 10.15, "HISS": 9.45, "r²SCAN": 7.15}, "level_above_valence_band_eV": {"HSE06": 7.69, "DD-r²SCAN": 8.94, "HISS": 8.47, "r²SCAN": 6.96}, "distance_between_the_minima_u½Å": {"HSE06": 4.37, "DD-r²SCAN": 4.74, "HISS": 4.6, "r²SCAN": 4.34}, "longest_move_of_an_atom_Å": {"HSE06": 0.57, "DD-r²SCAN": 0.6, "HISS": 0.59, "r²SCAN": 0.57}, "part_of_each_relaxation_energy_from_ions_beyond_the_cell_eV": 0.39, "states": [{"charge": -2, "net_spin_μB": 1, "structure_in_HSE06": "One O lies between the sites, with 3 Al at 1.81 to 2.02 Å, 1 Hf at 2.01 Å and 3 O at 2.18 to 2.34 Å. One Hf lies on a 6-fold site of Al, with 6 O at 2.01 to 2.32 Å. One Y lies 0.38 Å from a 6-fold site of Al, with 6 O at 2.07 to 2.37 Å. A 4-fold site of O is empty, 1.09 Å from the O, 1.64 Å from the Hf and 3.07 Å from the Y.", "relaxation_energy_eV": {"HSE06": 1.4, "DD-r²SCAN": 1.42, "HISS": 1.42, "r²SCAN": 1.38}, "phonon_energy_meV": {"HSE06": 29, "DD-r²SCAN": 29, "HISS": 29, "r²SCAN": 29}, "Huang_Rhys_factor": {"HSE06": 39.0, "DD-r²SCAN": 39.0, "HISS": 39.0, "r²SCAN": 38.0}}, {"charge": -3, "net_spin_μB": 0, "structure_in_HSE06": "One Hf lies on a 6-fold site of Al, with 6 O at 2.03 to 2.35 Å and 2 Al at 2.60 to 2.62 Å. One Y lies 0.32 Å from a 6-fold site of Al, with 6 O at 2.10 to 2.36 Å. Those two atoms are 3.05 Å apart. Of the host's other atoms, these have drawn apart: Al–O from 1.97 to 2.68 Å, Al–O from 1.97 to 2.77 Å, Al–O from 1.97 to 2.73 Å and O–Al from 1.97 to 2.80 Å.", "relaxation_energy_eV": {"HSE06": 1.45, "DD-r²SCAN": 1.6, "HISS": 1.6, "r²SCAN": 1.41}, "phonon_energy_meV": {"HSE06": 30, "DD-r²SCAN": 31, "HISS": 31, "r²SCAN": 30}, "Huang_Rhys_factor": {"HSE06": 39.0, "DD-r²SCAN": 43.0, "HISS": 43.0, "r²SCAN": 38.0}}], "electron_capture": {"reaction": "Hf_Al–Y_Al(-2) + e⁻ → Hf_Al–Y_Al(-3)", "centre": "repulsive", "energy_released_eV": {"HSE06": 0.42, "DD-r²SCAN": 1.21, "HISS": 0.97, "r²SCAN": 0.19}, "barrier_on_the_curves_eV": {"DD-r²SCAN": 0.04, "HISS": 0.09}, "Marcus's_barrier_eV": {"HSE06": 0.18, "DD-r²SCAN": 0.02, "HISS": 0.05, "r²SCAN": 0.26}, "absorbed_light_that_frees_the_carrier_eV": {"HSE06": 1.82, "DD-r²SCAN": 2.63, "HISS": 2.4, "r²SCAN": 1.57}, "direct_multiphonon_cross_section_at_300_K_cm²": {"HSE06": 9.3e-22, "DD-r²SCAN": 2e-18, "HISS": 2.9e-19, "r²SCAN": 2e-23}, "its_range_among_the_hybrids_in_decades": 3.3, "in_HSE06": {"coupling_eV_per_u½Å": 0.031, "coupling_taken_at": "Hf_Al–Y_Al(-3)", "Sommerfeld_factor_at_300_K": 0.00023, "coefficient_at_300_K_cm³_per_s": 1.7e-14, "cross_section_cm²": {"150 K": "under 1e-24", "450 K": 2.5e-20}, "its_activation_energy_near_300_K_eV": 0.24}}, "hole_capture": {"reaction": "Hf_Al–Y_Al(-3) + h⁺ → Hf_Al–Y_Al(-2)", "centre": "attractive", "energy_released_eV": {"HSE06": 7.69, "DD-r²SCAN": 8.94, "HISS": 8.47, "r²SCAN": 6.96}, "barrier_on_the_curves_eV": {"HSE06": "over 2.5", "DD-r²SCAN": "over 2.5", "HISS": "over 2.5", "r²SCAN": "over 2.5"}, "Marcus's_barrier_eV": {"HSE06": "over 2.5", "DD-r²SCAN": "over 2.5", "HISS": "over 2.5", "r²SCAN": "over 2.5"}, "emitted_light_eV": {"HSE06": 6.3, "DD-r²SCAN": 7.52, "HISS": 7.05, "r²SCAN": 5.58}, "its_width_at_0_K_eV": {"HSE06": 0.57, "DD-r²SCAN": 0.56, "HISS": 0.56, "r²SCAN": 0.56}, "doubts_on_the_cross_section": "In HSE06 the capture releases over three times its relaxation energy, where one vibration gives far too little, and other routes usually take over. An attractive centre often captures much faster through its hydrogen-like states.", "direct_multiphonon_cross_section_at_300_K_cm²": {"HSE06": "under 1e-24", "DD-r²SCAN": "under 1e-24", "HISS": "under 1e-24", "r²SCAN": "under 1e-24"}, "in_HSE06": {"coupling_eV_per_u½Å": 0.0023, "coupling_taken_at": "Hf_Al–Y_Al(-2)", "Sommerfeld_factor_at_300_K": 46.0}}, "agreement_between_methods": {"the_level_lies": {"in the gap's upper half": "HSE06, DD-r²SCAN, HISS and r²SCAN"}, "the_lower_barrier_on_the_curves_is": {"the electron's": "HSE06, DD-r²SCAN, HISS and r²SCAN"}, "the_electron's_capture_is": {"not inverted": "HSE06, DD-r²SCAN, HISS and r²SCAN"}, "the_hole's_capture_is": {"inverted": "HSE06, DD-r²SCAN, HISS and r²SCAN"}, "range_of_λ_among_the_hybrids_as_percent_of_its_mean": 6}, "atoms_in_HSE06": {"orbital_that_takes_the_carrier": "By Löwdin's projections at x = 0.4 and one k-point, which can make like atoms differ, it has 42% on Hf1 (mostly d), 14% on Y1 (mostly d), 11% on Al1 (mostly p) and 6% on Al4 (mostly p), and 1% on the half of the atoms that is furthest from the defect.", "bonds_and_near_distances_that_change_most_Å_from_-2_to_-3": ["Al1–O10 2.106 → 2.773", "Al1–O11 2.146 → 2.684", "Al1–O9 2.231 → 2.728", "O1–Al3 2.017 → 2.503", "Al3–O12 2.269 → 2.056", "Al3–O13 2.296 → 2.099"], "columns": "atom | place at x = 0, in Å from the defect's middle | move to x = 1, in Å | moments at x = 0 and 1, in μB", "nearest_atoms": ["O1 | 0.40 0.03 1.59 | -0.16 0.15 -0.15 | 0.07 0.00", "Hf1 | 0.82 -0.83 -0.18 | -0.04 0.02 -0.07 | 0.41 0.00", "Y1 | -1.40 0.35 -2.02 | 0.04 -0.04 -0.07 | 0.07 0.00", "Al1 | -1.40 0.30 1.30 | 0.01 -0.09 -0.56 | 0.11 0.00", "Al2 | 0.94 1.71 2.02 | -0.10 -0.01 0.05 | 0.01 0.00", "Al3 | 0.83 -0.88 3.33 | 0.04 -0.11 0.22 | 0.00 0.00", "Al4 | 0.90 1.76 -0.77 | -0.02 -0.01 -0.03 | 0.06 0.00", "O2 | -0.45 -1.46 -1.71 | 0.07 -0.06 -0.13 | 0.02 0.00", "O3 | -0.62 2.24 -1.63 | -0.04 0.01 -0.01 | 0.00 0.00", "O4 | -3.42 0.22 -1.51 | 0.01 0.00 0.02 | 0.00 0.00", "O5 | 2.74 -1.12 0.67 | -0.03 -0.02 0.00 | 0.01 0.00", "O6 | 1.72 0.26 -1.77 | 0.07 -0.02 -0.03 | 0.03 0.00", "O7 | -0.15 -2.54 0.68 | -0.01 0.01 0.01 | 0.02 0.00", "O8 | 2.05 0.46 2.94 | -0.09 -0.07 -0.03 | 0.00 0.00", "O9 | -0.96 -1.10 2.98 | 0.11 -0.03 0.07 | 0.00 0.00", "O10 | -0.79 1.64 2.80 | 0.06 0.08 0.17 | 0.00 0.00", "O11 | -2.96 0.34 2.78 | -0.04 0.02 0.11 | 0.00 0.00", "O12 | 2.40 -1.05 4.97 | -0.02 -0.01 -0.01 | 0.00 0.00", "O13 | 0.17 -2.33 4.99 | 0.04 -0.01 0.03 | 0.00 0.00"]}, "curves_in_HSE06": {"columns": "x | Q in u½Å | the cell's energy in eV above its own minimum, of Hf_Al–Y_Al(-2) | of Hf_Al–Y_Al(-3). Brackets mark a point that the curve leaves out, as one charge's electrons are changing their state there or before it, and a dash one that wasn't obtained.", "points": ["-0.80 | -3.51 | 2.665 | (4.503)", "-0.65 | -2.82 | 1.457 | (3.250)", "-0.47 | -2.06 | 0.644 | (2.332)", "-0.32 | -1.40 | 0.255 | 1.796", "0.00 | 0.00 | 0.000 | 1.060", "0.20 | 0.87 | 0.060 | 0.742", "0.40 | 1.75 | 0.203 | 0.474", "0.60 | 2.62 | 0.401 | 0.243", "0.80 | 3.50 | 0.656 | 0.070", "1.00 | 4.37 | 1.001 | 0.000", "1.29 | 5.65 | 1.778 | 0.208", "1.48 | 6.49 | 2.556 | 0.630", "1.69 | 7.41 | 3.723 | 1.423", "1.91 | 8.34 | 5.282 | 2.618"]}, "host_crystal": {"primitive_cell_Å": ["-4.7596 0.0000 0.0000", "2.3798 -4.1219 0.0000", "-2.3798 1.3740 4.3321"], "supercell_matrix": [[-2, -3, -1], [0, 2, -1], [3, 0, -1]], "nearest_image_Å": 12.7, "means_over_directions_in_r²SCAN": {"optical_permittivity": 3.1, "static_permittivity": 10.1, "mean_longitudinal_optical_phonon_meV": 108}, "masses_of_one_band_and_valley_in_HSE06": {"electron": {"density_of_states": 0.38, "harmonic_mean": 0.38}, "hole": {"density_of_states": 2.1, "harmonic_mean": 0.9}}}, "notes_on_the_results": {"notes_with_values_in_HSE06_unless_they_name_another_method": ["This Hf_Al–Y_Al(-2) lies 0.34 eV above the lowest that was found at that charge, and so is metastable. The level between the two charges' lowest states is at 8.03 eV from the valence band's edge.", "At the other charge's structure Hf_Al–Y_Al(-3) has a lower electronic state than the one whose values are given: by 0.07 eV in DD-r²SCAN (net spin 0 μB).", "In DD-r²SCAN an atom moves by over 0.6 Å, so one straight vibration describes the change only roughly."]}, "run_times": ["HSE06 relaxation and search for lower electronic states in our DFT code, 4 runs (190 atoms): 28 to 43 s each on one H100.", "HSE06 in our DFT code: both charges' relaxations, the points of both curves, and the searches for lower electronic states (190 atoms): 234 s on one H100.", "HSE06 relaxation of the perfect supercell, and band edges in the primitive cell, in our DFT code (190 atoms): 22 s on one H200.", "HSE06 electron–phonon couplings with the band edges in our DFT code (190 atoms): 110 s on one H100.", "DD-r²SCAN in our DFT code: both charges' relaxations, the points of both curves, and the searches for lower electronic states (190 atoms): 283 s on one H100.", "DD-r²SCAN relaxation of the perfect supercell, and band edges in the primitive cell, in our DFT code (190 atoms): 14 s on one H200.", "HISS in our DFT code: both charges' relaxations, the points of both curves, and the searches for lower electronic states (190 atoms): 431 s on one H100.", "HISS relaxation of the perfect supercell, and band edges in the primitive cell, in our DFT code (190 atoms): 28 s on one H200.", "r²SCAN in our DFT code: both charges' relaxations, the points of both curves, and the searches for lower electronic states (190 atoms): 1,123 s on 32 vCPUs (AMD EPYC 9755).", "r²SCAN relaxation of the perfect supercell, and band edges in the primitive cell, in our DFT code (190 atoms): 12 s on 32 vCPUs (AMD EPYC)."]}